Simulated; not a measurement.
{"formula": "Ba2CaBi2", "space_group": "Ibam", "property": "orbital make-up of the electronic states", "method": {"name": "r²SCAN+rVV10, with Löwdin's projections of the states", "program": "our DFT code", "known_error": "In our tests on 61 crystals, our DFT code and VASP agreed within 0.05 eV on a centre and 1 point on a share nine times in ten, but another choice of orbitals often changes a share by 10 to 60% of itself, and typically moves a centre by 0.1 eV, or by 0.3 for an early metal's d and 0.7 for a metal's p."}, "notes": ["Our DFT code projects the states on free atoms' orbitals, made orthogonal by Löwdin's method, and our own script averages over energy, so counts and shares are approximate.", "A shell's centre is the mean energy of the middle 80% of its filled states, over all its element's atoms, and its marks are the means around their 10% and 90% points. Its count includes its share of the bonds, so a formally empty shell has one too.", "Energies are from the valence-band top, and states are counted down to −17 eV. A shell may have gaps between its marks, so its centre is a mean and needn't be a level. Weight in a distant band can pull a mark far out, and the centre too.", "The shares of the highest filled and the lowest empty state are means over any states that are degenerate with them. Those within 0.3 eV can differ, since a flatter band nearby can outweigh that state.", "The rest of the states lies in shells that aren't named, such as most elements' outer s, or in no orbital, as between the atoms. Most metals' empty p shells aren't projected on, so their neighbours' counts and shares take in part of that weight.", "The empty d shells of Ba and Ca are projected on for the shares, and not for the counts.", "The d shells of Ba and Ca are wide enough to take in part of the neighbours' states, so their weight in the filled states can be too high.", "These states are calculated without spin–orbit coupling, which would split Ba 5p and Bi 6p, and could mix or swap the make-up of the band edges.", "The remaining notes are on the crystal's structure and ground state.", "The ground state's two gaps alone don't show whether spin–orbit coupling has inverted the bands.", "Without spin–orbit coupling, the gap in r²SCAN+rVV10 of a compound of Pb, Bi or Po can be far wider than the real one, as it is in PbTe and Bi₂Te₃.", "With spin–orbit coupling a gap in r²SCAN+rVV10 is usually too narrow, unless the bands are inverted, so it needn't be nearer the real one than the gap without."], "caution": "The crystal's structure or ground state is in some doubt; see the notes after the results.", "structure": {"cell": {"a": 8.389, "b": 14.121, "c": 7.315}, "sites": [["Ba", "8j", 0.1563, 0.3559, 0], ["Ca", "4a", 0, 0, 0.25], ["Bi", "8j", 0.2393, 0.1128, 0]], "relaxed_in": "r²SCAN+rVV10", "starting_structure": "a calculated one from the Alexandria database"}, "values": {"filled_shells": {"Ba 5p": {"electrons_per_atom": 6.0, "centre_eV": -13.93, "lower_mark_eV": -14.1, "upper_mark_eV": -13.8}, "Bi 6s": {"electrons_per_atom": 1.8, "centre_eV": -9.8, "lower_mark_eV": -10.0, "upper_mark_eV": -9.7}, "Bi 6p": {"electrons_per_atom": 4.9, "centre_eV": -1.24, "lower_mark_eV": -2.2, "upper_mark_eV": -0.7}}, "shares_within_0.3_eV_of_the_valence_band_top_percent": {"Bi 6p": 83, "Ba 5d": 11, "Ca 3d": 3, "the rest": 4}, "shares_within_0.3_eV_of_the_conduction_band_bottom_percent": {"Ba 5d": 76, "Ca 3d": 14, "Bi 6p": 3, "the rest": 6}, "shares_of_the_highest_filled_state_percent": {"Bi 6p": 94, "Ba 5d": 1, "Ca 3d": 1, "the rest": 5}, "shares_of_the_lowest_empty_state_percent": {"Ba 5d": 87, "Ca 3d": 10, "the rest": 2}}, "ground_state": {"method": "r²SCAN+rVV10", "program": "our DFT code", "energy_above_hull_meV_per_atom": 28, "magnetic_order": "none"}, "notes_on_the_results": {"notes": ["The highest energy at which Ba 5p holds most of the states is −13.78 eV, and the next band begins 3.60 eV above that.", "The remaining notes are on the crystal's structure and ground state.", "Another structure of this formula, one from Alexandria in space group Cmc2_1, lies 26 meV per atom below the crystal."]}, "run_times": {"this_property": ["Our DFT code, r²SCAN+rVV10 single point with density of states, 2 runs (10 atoms, 5×5×5 k-mesh, 9×9×9 k-mesh for the density of states): 39 to 42 s each on 16 vCPUs (AMD EPYC).", "Of these, the runs added for the analysis of the shells (methods run: r²SCAN+rVV10) used 11 vCPU-minutes.", "Of these, the runs added for the analysis of the band edges (methods run: r²SCAN+rVV10) used 10 vCPU-minutes.", "A calculation may also rest on runs that weren't added for it."]}}